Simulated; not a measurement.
{"formula": "La3MgCo8", "space_group": "P3m1", "property": "orbital make-up of the electronic states", "method": {"name": "r²SCAN, with Löwdin's projections of the states", "program": "our DFT code", "known_error": "In our tests on 61 crystals, our DFT code and VASP agreed within 0.05 eV on a centre and 1 point on a share nine times in ten, but another choice of orbitals often changes a share by 10 to 60% of itself, and typically moves a centre by 0.1 eV, or by 0.3 for an early metal's d and 0.7 for a metal's p."}, "notes": ["Our DFT code projects the states on free atoms' orbitals, made orthogonal by Löwdin's method, and our own script averages over energy, so counts and shares are approximate.", "A shell's centre is the mean energy of the middle 80% of its filled states, over all its element's atoms, and its marks are the means around their 10% and 90% points. Its count includes its share of the bonds, so a formally empty shell has one too.", "Energies are from the Fermi level, and states are counted down to −12 eV, or −17 for La 5d. A shell may have gaps between its marks, so its centre is a mean and needn't be a level. Weight in a distant band can pull a mark far out, and the centre too.", "Densities of states are of both spins, and are converged to about 5%, except beside narrow peaks and in dips. Those at the Fermi level are averaged over about 0.1 eV, so beside a steep edge they take in its tail.", "The rest of the states lies in shells that aren't named, such as most elements' outer s, or in no orbital, as between the atoms. Most metals' empty p shells aren't projected on, so their neighbours' counts and shares take in part of that weight.", "The d shell of La is wide enough to take in part of the neighbours' states, so its weight in the filled states and at the Fermi level can be too high.", "The f shell of La is empty in the free atom, so its count is mixed in from other states, and its weight in the filled states and at the Fermi level depends much on the projection.", "The remaining notes are on the crystal's structure and ground state.", "r²SCAN puts the magnetic metals Cr, Fe and Co too low in energy beside many of their compounds, so one that has been made can seem unstable, most of all where that element is among its competing phases.", "r²SCAN can give a metal moments that are too large, or that the real one lacks, and can choose the wrong order."], "caution": "The crystal's structure or ground state is in some doubt; see the notes after the results.", "structure": {"cell": {"a": 5.003, "c": 9.046}, "sites": [["La", "1a", 0, 0, 0], ["La", "1a", 0, 0, 0.3707], ["La", "1b", "1/3", "2/3", 0.5191], ["Mg", "1b", "1/3", "2/3", 0.8664], ["Co", "1c", "2/3", "1/3", 0.4425], ["Co", "1c", "2/3", "1/3", 0.9354], ["Co", "3d", 0.5021, 0.4979, 0.1822], ["Co", "3d", 0.831, 0.169, 0.7024]], "relaxed_in": "r²SCAN", "starting_structure": "a calculated one from the Alexandria database"}, "values": {"filled_shells": {"La 5d": {"electrons_per_atom": 2.8, "centre_eV": -2.5, "lower_mark_eV": -4.7, "upper_mark_eV": -0.6}, "La 4f": {"electrons_per_atom": 0.3, "centre_eV": -1.64, "lower_mark_eV": -3.4, "upper_mark_eV": -0.4}, "Co 3d": {"electrons_per_atom": 7.8, "centre_eV": -2.32, "lower_mark_eV": -3.9, "upper_mark_eV": -0.8}}, "states_at_the_fermi_level_per_eV_per_atom": 0.64, "mean_states_per_eV_per_atom_in_ranges_from_the_fermi_level": {"−1.5 to 0 eV": 1.12, "−0.3 to 0 eV": 0.49, "0 to 0.3 eV": 0.72, "0 to 1.5 eV": 0.97}, "shares_at_the_fermi_level_percent": {"Co 3d": 62, "La 5d": 17, "La 4f": 3, "the rest": 17}, "states_at_the_fermi_level_per_eV_per_atom_of_its_element": {"La 5d": 0.43, "La 4f": 0.089, "Co 3d": 0.6}}, "ground_state": {"method": "r²SCAN", "program": "our DFT code", "energy_above_hull_meV_per_atom": 131, "magnetic_order": "antiferromagnetic", "kind_of_order_is_decided_in_this_method": false}, "notes_on_the_results": {"notes": ["Within 1.5 eV of the Fermi level the density of states, per eV and atom and averaged over about 0.1 eV, is highest (1.66) at −1.30 eV. Within 1.5 eV of the Fermi level it is lowest (0.44) at −0.20 eV.", "The remaining notes are on the crystal's structure and ground state.", "The magnetic order is undecided, since the lowest states are too close to rank with confidence."]}, "run_times": {"this_property": ["Our DFT code, r²SCAN single point with density of states (24 atoms, 192 k-points, 900-point k-mesh for the density of states, spin-polarised): 12 min on 16 vCPUs (Intel Xeon)."]}}